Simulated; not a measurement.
{"formula": "GdSi", "space_group": "Pnma", "property": "surface energy and work function", "of": {"face": "(1 0 0)", "termination": "Gd, with Si at 1.14 Å beneath it as cut"}, "method": {"name": "r²SCAN on a slab", "program": "dft", "known_error": "In our r²SCAN tests on four faces of Fe and Ni, work functions were 0.25 to 1.0 eV too low, and Fe's mean surface energy matched measurement; other magnets' are untested."}, "notes": ["The slab was started in the crystal's magnetic order, and no other was tried at the face.", "The surface stress is rough: in our test on one face of a metal, it went from 0.8 to 1.9 N/m with the mesh and the thickness.", "The moments are sizes, for each element's outermost atoms, however deep those lie. Each is within a sphere whose radius is about 0.4 of its atom's shortest bond, so a change in that bond at the face changes the value by that alone.", "The cut breaks 26.9 Gd–Si (2.98 to 3.18 Å) and 17.9 Gd–Gd (3.65 Å) bonds per nm², for the two new faces together.", "The slab is bare and stoichiometric. A learned potential (PET-OMat, with Tb for Gd) chose its cut and starting positions, from which r²SCAN relaxed it. A reconstruction may have been missed, and no other thickness was tried.", "The remaining notes are on the crystal's structure and ground state.", "A real form can lie above another if it is made at high pressure or temperature. DFT can also misrank two forms, as r²SCAN puts rutile above anatase, and hcp Co above bcc.", "r²SCAN can choose the wrong magnetic order in a metal."], "caution": "The crystal's structure or ground state is in some doubt; see the notes after the results.", "values": {"surface_energy_J_per_m2": 1.67, "work_function_eV": 2.6, "tensile_surface_stress_averaged_over_directions_N_per_m": 1.1, "outer_atoms_move_out_from_slab_middle_A": {"Gd": -0.16}, "moment_within_spheres_of_topmost_atoms_μB": {"Gd": 7.2}, "their_moment_within_spheres_in_the_crystal_μB": {"Gd": 7.18}}, "structure": {"cell": {"a": 8.016, "b": 3.869, "c": 5.76}, "sites": [["Gd", "4c", 0.1788, 0.25, 0.1143], ["Si", "4c", 0.037, 0.25, 0.6248]], "relaxed_in": "r²SCAN", "starting_structure": "a measured one from the Crystallography Open Database", "slab": {"atoms": 32, "thickness_A": 16.0, "surface_cell": {"a": 5.76, "b": 7.74, "gamma": 90.0}}}, "ground_state": {"method": "r²SCAN", "program": "dft", "energy_above_hull_meV_per_atom": 13, "magnetic_order": "antiferromagnetic", "kind_of_order_is_decided_in_this_method": false}, "notes_on_the_results": {"notes": ["The remaining notes are on the crystal's structure and ground state.", "The crystal lies 13 meV per atom above another structure of this formula, one built by analogy with a form of YSi, in space group Cmcm.", "The magnetic order is undecided, since the lowest states are too close to rank with confidence."]}, "run_times": {"this_property": ["The learned potential PET-OMat, first guess at the structure, which DFT may not use (16 atoms): 11 s on 4 vCPUs (AMD EPYC).", "The learned potential PET-OMat, screening and relaxations of candidate slabs, 3 runs (at most 96 atoms): from 37 s (1 face) to 3.0 min (13 faces) on 16 vCPUs (AMD EPYC), summing to 4.7 min.", "r²SCAN relaxation in a fixed cell, 3 runs (32 atoms, spin-polarised, cell with vacuum): from 68 s (35 k-points, 4 steps) to 4.1 min (28 k-points, 5 steps) on 16 vCPUs, summing to 7.1 min.", "r²SCAN single point, 6 runs (spin-polarised): from 70 s (16 atoms, 588 k-points) to 2.7 min (32 atoms, 50 k-points, cell with vacuum) on 16 vCPUs (Intel Xeon), summing to 11 min.", "Together these used 6.0 vCPU-hours.", "These runs were for 3 cuts of its faces together."]}}